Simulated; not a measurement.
{"formula": "Co2CuAl3", "space_group": "P4/mmm", "property": "Bader charges", "method": {"name": "r²SCAN, with Bader's analysis of the density", "program": "our DFT code", "known_error": "In our tests on over 100 crystals, our DFT code's and VASP's mean charges of an element differed by 0.01 e in the median, and by about 0.3 e at most, in perchlorates, where our DFT code's match a calculation with all the electrons."}, "notes": ["Sites are numbered by element in the order of the structure's list, and are given only where an element's atoms differ by 0.05 e or more.", "A Bader charge is not an oxidation state: in a salt it's usually smaller, and in an alloy it also counts how the atoms share the space.", "Our own script averages the atoms' charges, and gives any maximum of the density on a bond between two like atoms of a non-metal or metalloid to those atoms.", "Electrons between the atoms, as in an electride, count as an atom's unless the density has a maximum there.", "The remaining notes are on the crystal's structure and ground state.", "r²SCAN puts the magnetic metals Cr, Fe and Co too low in energy beside many of their compounds, so one that has been made can seem unstable, most of all where that element is among its competing phases.", "r²SCAN can give a metal moments that are too large, or that the real one lacks, and can choose the wrong order."], "caution": "The crystal's structure or ground state is in some doubt; see the notes after the results.", "structure": {"cell": {"a": 2.848, "c": 8.803}, "sites": [["Co", "2g", 0, 0, 0.337], ["Cu", "1a", 0, 0, 0], ["Al", "1d", 0.5, 0.5, 0.5], ["Al", "2h", 0.5, 0.5, 0.1797]], "relaxed_in": "r²SCAN", "starting_structure": "a calculated one from the Alexandria database"}, "values": {"mean_charges_e": {"Co": -2.16, "Cu": -1.32, "Al": 1.88}, "charges_of_unlike_sites_e": {"Al1": 1.99, "Al2": 1.82}, "mean_basin_volumes_Å3": {"Co": 18.5, "Cu": 17.0, "Al": 5.8}}, "ground_state": {"method": "r²SCAN", "program": "our DFT code", "energy_above_hull_meV_per_atom": 7, "magnetic_order": "antiferromagnetic"}, "notes_on_the_results": {"notes": ["The remaining notes are on the crystal's structure and ground state.", "In its magnetic order, a distortion strains the crystal by up to 0.9%, which is averaged out in the structure that is given."]}, "run_times": {"this_property": ["Our DFT code, r²SCAN single point with Bader charges (12 atoms, 576 k-points, spin-polarised): 47 s on 16 vCPUs (AMD EPYC)."]}}